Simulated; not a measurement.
{"formula": "Ca3Cr2Si3O12", "space_group": "Ia-3d", "property": "the elastic constants, and the bulk, shear and Young's moduli", "method": {"name": "small strains, starting from the crystal as relaxed in PBE+U (U = 2.8 eV on Cr)", "program": "our DFT code", "run_in": "PBE+U", "as_run": ["Our DFT code strained the relaxed crystal, in PBE+U."], "in_general": "The cell is strained slightly along each independent direction, its atoms are relaxed, and the elastic constants are read from the stresses, in the ground state's own method and magnetic order. The moduli are Hill's means for a dense polycrystal at 0 K. They say how a perfect crystal gives at first, and nothing of when it yields or breaks. Our DFT code, VASP or ABINIT gives the forces and stresses, and our own scripts fit the constants to them. Outside our DFT code they also relax the atoms, and they correct VASP's stress for its cutoff."}, "notes": ["Our DFT code strained the relaxed crystal, in PBE+U."], "structure": {"cell": {"a": 12.127}, "sites": [["Ca", "24c", 0.125, 0, 0.25], ["Cr", "16a", 0, 0, 0], ["Si", "24d", 0.375, 0, 0.25], ["O", "96h", 0.0389, 0.0477, 0.6548]], "relaxed_in": "PBE+U (U = 2.8 eV on Cr)", "starting_structure": "a measured one from the Crystallography Open Database"}, "values": {"bulk_modulus_in_GPa": 142, "shear_modulus_in_GPa": 85, "Young's_modulus_in_GPa": 212}, "notes_on_the_results": {"notes": ["Elastic constants in GPa (atoms relaxed under strains of about 1%): C₁₁ = 274, C₁₂ = 76.5, C₄₄ = 76.5.", "A polycrystal, by Hill's mean: bulk modulus 142 GPa, shear modulus 84.7 GPa, Young's modulus 212 GPa, Poisson's ratio 0.25."]}, "run_times": {"this_calculation": ["Our DFT code, PBE+U relaxation in a fixed cell for the elastic constants, 3 runs (80 atoms, 3×3×3 k-mesh, spin-polarised): from 34 s (3 steps) to 91 s (5 steps) on 16 vCPUs (AMD EPYC), summing to 3.6 min."]}}